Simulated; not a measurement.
{"reaction": "[Cu(NH₃)(H₂O)₅]³⁺ + e⁻ ⇌ [Cu(NH₃)(H₂O)₄]²⁺ + H₂O", "what": "Reduction of Cu(III) with 1 × ammonia, at a net charge of +3, to Cu(II), with no proton", "ligand": {"name": "ammonia", "as_a_neutral_molecule": "NH₃", "SMILES_without_its_movable_protons,_and_with_its_donors_numbered": "[NH3:1]"}, "about": "An equilibrium in water at 25 °C and infinite dilution, of the sort that decides what wet etches, cleans and polishes dissolve and keep in solution. A complex here has one central atom, and is given in its lowest form found, with whatever number of bound waters that has. Ions and ligands are crossed to fill series, so many of these species would really precipitate, polymerise or react further, or form too slowly to be seen, and none of that is considered.", "series": ["Reduction of M(III) with 1 × ammonia, at a net charge of +3, to M(II), with no proton", "Reduction of Cu(III) with 1 × L, at a net charge of +3, to Cu(II), with no proton", "Reduction of Cu(III) with n × ammonia, at a net charge of +3, to Cu(II), with no proton", "Reduction of Cu(III) with 1 × ammonia, at a net charge of q, to Cu(II), with no proton"], "method": {"solvent": "There are two models of the water, both inside a continuum. The fuller one gives each solute 12 explicit outer waters, beyond any that are bound to its centre. The other has no outer waters. The continuum has no hydrogen bonds, and hydrates small or highly charged ions too weakly, so without outer waters a reaction that neutralises charge is often too favourable by many powers of ten.", "structures": "The learned potential OrbMol-v2, with a cheap continuum and corrections from DFT, searched the number of bound waters, the donors, the protons' places, the shape and the conformation. The lowest forms were then relaxed in B3LYP-D4 by PySCF, in C-PCM water with SMD's radii, with def2-SVP on H to F, def2-TZVP on heavier atoms (less the main groups' f functions), and diffuse functions on N, chalcogens and halogens. They were ranked by their free energy in ωB97M-V, the main method, less 8 kJ/mol for each bound water, which is our estimate of its gain from outer waters. The lowest was given outer waters, as were any close second and any likely form with one or two more bound waters, which may last only among outer ones. The lowest of those was then taken, by that method and the potential's vibrations, or by DFT's own where those were in doubt. It's used in every method. The model with no outer waters uses the form from which that cluster was begun, which needn't be its own lowest. Except under its clusters, a species is described below as it is with no outer waters.", "outer_waters": "The learned potential searched about 250 arrangements of the outer waters on that form, and B3LYP-D4 relaxed the whole of the likeliest cluster in which the solute keeps its protons and ligands. Its vibrations are from one-sided differences of DFT's forces, less the potential's estimate of their anharmonic error. A solute X has the chemical potential of X(H₂O)₁₂, less that of (H₂O)₁₂ at a twelfth of the liquid's concentration. One minimum so stands for the liquid's many arrangements. Bound waters may come off as it relaxes, which leaves more than 12 outer ones, and those further ones are subtracted at water's own chemical potential. The solute's conformation isn't searched again among the waters, so it may keep an inner hydrogen bond that they would really open. A free ligand, or an ion with only water's ligands, usually has the mean of two or three independent searches. Any CCSD(T) value with outer waters is ωB97M-V's, plus what CCSD(T) changes in the reaction without them, in which each proton is for this counted as H₃O⁺ less H₂O. There is none if a species has another form among the waters.", "free_energies": "All methods share the terms for nuclear motion: a rigid rotor with B3LYP-D4's unscaled harmonic vibrations, from differences of its forces, with Grimme's free-rotor entropy for modes under about 100 cm⁻¹. Small imaginary wavenumbers, which waters' nearly free turns often give, count as real. The terms include the spin's multiplicity and the symmetry number, which for a complex and its clusters is that of its donors on the nearest ideal polyhedron, halved if it's chiral and its ligand isn't. A linear complex has the whole molecule's, if that is larger. Other forms, conformers and orbital degeneracy aren't counted. Solutes are at 1 mol/L, and water is the pure liquid.", "energies": "Final energies are single points by PySCF, in the def2-TZVPD basis with density fitting, in SMD's continuum of water at 25 °C, with SMD18's radii for Br and I and at least 2 Å for each metal. Elements past Kr have def2's scalar-relativistic core potentials, and there is no other relativity, no spin–orbit coupling and no counterpoise correction. The second continuum is C-PCM, with 1.2 times the van der Waals radii (1.32 Å for H, and at least 2.4 Å for metals) and no surface tensions. The values in a vacuum are on the same structures. There most ions with two or more negative charges don't bind their last electrons, which only the basis holds in. Open shells are unrestricted. Several fillings of the centre's open shell were tried where its levels lie close.", "water": "With outer waters, a water molecule's chemical potential is the step from (H₂O)₁₂ to (H₂O)₁₃, by the means of about 16 searches of each. Without them, it's that of one molecule in the continuum, at 55.34 mol/L.", "protons": "With outer waters, the proton's chemical potential is calculated, as the step from (H₂O)₁₂ to H⁺(H₂O)₁₂. Without them it isn't calculated: its hydration free energy is −1112.5 kJ/mol, which Tissandier and colleagues derived from measurements (as given by Kelly, Cramer and Truhlar, J. Phys. Chem. B 111, 408).", "electrons": "The electron is at the standard hydrogen electrode, with H₂ gas at 1 bar calculated in the same method.", "properties": "Charges, spins and Wiberg's bond orders are of ωB97M-V's orbitals in SMD, in intrinsic atomic orbitals that are built on the free atoms' Hartree–Fock orbitals. The frontier levels are that calculation's too, where the lowest empty one is often a diffuse state, and the dipole is about the centre of mass.", "tests": "Of 464 species that were searched again with twice the starts, 13 came out over 14 kJ/mol lower with outer waters, which is 2.5 powers of ten in a constant, and 13 as much higher. The largest fall was 25 kJ/mol. Of 925 searches of outer waters on ions that had several, 1 ended over 25 kJ/mol above their middle one, or the lower of two. Such a stray is left out, but wouldn't be noticed in a complex with a ligand, which nearly always has only one. In 189 reactions with no outer waters, ωB97M-V/def2-QZVPPD was 2.9 kJ/mol from the main method on average (4.2% of their free energies' mean size). In 189 reactions with no outer waters, ωB97M-V by Psi4 was 0.9 kJ/mol from the main method on average (1.3% of their free energies' mean size).", "runs": "The runs below include those on rival forms, whose warnings needn't apply to the forms that are used."}, "doubts": ["Some of these results are doubtful; see the notes after them."], "results": [{"model": "with 12 outer waters", "equation": "[Cu(NH₃)(H₂O)₅]³⁺ + e⁻ ⇌ [Cu(NH₃)(H₂O)₄]²⁺ + H₂O", "known_error": "Against 76 potentials that were measured, or follow from measured constants, ωB97M-V's values with 12 outer waters were 0.20 V off on average (34% of their mean size), with a mean error of +0.12. The other methods' average misses were: PBE0-D3(BJ) 0.19, r²SCAN-D4 0.31, CCSD(T) 0.08 (on 12). Between like-charged cases that differ only in the ion or the ligand, the 104 changes were off by 35% of their measured mean size, and 96% of the 83 of 0.2 V or more had the right sign. Within one oxidation state, the 46 changes were off by 14% of their measured mean size, and 100% of the 35 of 0.2 V or more had the right sign. The check of ωB97M-V, whose marks were 0.3 V, 50% and 85%, was passed. For the 11 with this case's charges, the mean error was +0.10, with a standard deviation of 0.11. For the 5 with this ligand, the mean error was +0.09, with a standard deviation of 0.03. Too few have this ion to give an error for those.", "scatter": "Independent searches of one solute's outer waters scatter by about 6 kJ/mol, which here is a standard deviation of about 0.08 in the value.", "standard potential against the hydrogen electrode, in V": {"ωB97M-V": 2.84, "PBE0-D3(BJ)": 2.74, "r²SCAN-D4": 1.9}, "agreement": "The 3 methods agree in sign, and span 0.94, or 33% of ωB97M-V's value. They share the structures and the model of the water, whose errors aren't in that spread."}, {"model": "with no outer waters", "equation": "[Cu(NH₃)(H₂O)₅]³⁺ + e⁻ ⇌ [Cu(NH₃)(H₂O)₄]²⁺ + H₂O", "known_error": "Against 76 potentials that were measured, or follow from measured constants, ωB97M-V's values with no outer waters were 0.47 V off on average (83% of their mean size), with a mean error of +0.43. The other methods' average misses were: PBE0-D3(BJ) 0.36, r²SCAN-D4 0.27, LC-ωPBE-D3(BJ) 0.44, CCSD(T) 0.29 (on 12). Between like-charged cases that differ only in the ion or the ligand, the 104 changes were off by 29% of their measured mean size, and 99% of the 83 of 0.2 V or more had the right sign. Within one oxidation state, the 46 changes were off by 18% of their measured mean size, and 100% of the 35 of 0.2 V or more had the right sign. The check of ωB97M-V, whose marks were 0.3 V, 50% and 85%, was missed. For the 11 with this case's charges, the mean error was +0.71, with a standard deviation of 0.29. For the 5 with this ligand, the mean error was +0.44, with a standard deviation of 0.12. Too few have this ion to give an error for those.", "standard potential against the hydrogen electrode, in V": {"ωB97M-V": 3.52, "PBE0-D3(BJ)": 3.2, "r²SCAN-D4": 2.47, "LC-ωPBE-D3(BJ)": 3.39}, "agreement": "The 4 methods agree in sign, and span 1.05, or 30% of ωB97M-V's value. They share the structures and the model of the water, whose errors aren't in that spread.", "in_another_continuum": {"ωB97M-V in C-PCM": 4.02}}], "free_energy's_parts_kJ_per_mol, with H₂ as the reductant": {"ωB97M-V energy in a vacuum": -185.5, "ωB97M-V SMD solvation": 1029.2, "the protons' cited hydration": -1112.5, "B3LYP-D4 nuclear motion, with spin and symmetry": -70.5, "total with no outer waters": -339.3, "ωB97M-V change to the model with outer waters": 65.5, "total with 12 outer waters": -273.9}, "species": [{"species": "[Cu(NH₃)(H₂O)₅]³⁺", "spin": "triplet", "spins_tried": ["singlet", "triplet"], "ωB97M-V_⟨S²⟩": 2.007, "coordination_number": 6, "shape": "octahedral", "opposite_each_other": ["H₂O and H₂O", "H₂O and H₂O", "H₂O and NH₃"], "bonds_to_the_centre": [{"donor": "NH₃", "B3LYP-D4_lengths_Å": [2.031], "ωB97M-V_bond_orders": [0.4]}, {"donor": "H₂O", "B3LYP-D4_lengths_Å": [2.002, 2.003, 2.005, 2.006, 2.046], "ωB97M-V_bond_orders": [0.24, 0.24, 0.24, 0.24, 0.16]}], "ωB97M-V_charges_e": {"Cu": 1.74, "NH₃": 0.4, "H₂O, on average": 0.17}, "ωB97M-V_spin_on_the_centre": 1.07, "most_positive_proton": {"on": "O", "ωB97M-V_charge_e": 0.457, "B3LYP-D4_bond_length_Å": 0.977}, "ωB97M-V_levels_eV": {"highest filled": -12.53, "lowest empty": -3.921}, "ωB97M-V_dipole_D": 3.76, "ωB97M-V_SMD_solvation_energy_kJ_per_mol": -1995.1, "B3LYP-D4_zero_point_energy_kJ_per_mol": 438.8, "symmetry_number": 4, "searched": {"relaxations by the learned potential": 264, "constitutions ranked by DFT": 8, "forms that DFT began to relax": 14}, "other_forms": [{"form": "[Cu(NH₃)(H₂O)₅]³⁺", "spin": "singlet", "shape": "octahedral", "donors": {"NH₃": 1, "H₂O": 5}, "free_energy_above_it_with_no_outer_waters_kJ_per_mol": {"ωB97M-V": 51.8, "PBE0-D3(BJ)": 55.9, "r²SCAN-D4": 55.9, "LC-ωPBE-D3(BJ)": 47.7}}], "B3LYP-D4_harmonic_wavenumbers_cm⁻¹": "23i 105 137 143 152 180 186 191 196 214 216 221 228 239 254 307 334 400 424 426 430 566 637 645 672 680 700 713 734 761 789 797 802 1139 1533 1535 1573 1578 1578 1596 1600 3413 3554 3556 3670 3675 3678 3688 3707 3746 3748 3752 3756 3784", "B3LYP-D4_atoms_Å": "Cu 0.000 0.000 0.000; N 0.838 -0.451 -1.795; H 1.775 -0.835 -1.634; H 0.236 -1.144 -2.253; H 0.893 0.406 -2.356; O -1.504 -1.266 -0.381; O -0.879 0.519 1.773; O 1.086 -1.452 0.855; O -0.988 1.511 -0.874; O 1.466 1.290 0.445; H -2.369 -0.815 -0.329; H -1.543 -1.988 0.275; H -0.230 0.790 2.448; H -1.401 -0.198 2.175; H 0.902 -2.339 0.490; H 0.888 -1.516 1.810; H -1.551 1.954 -0.210; H -1.595 1.220 -1.582; H 2.350 0.876 0.454; H 1.523 2.031 -0.188", "its_clusters_with_outer_waters": [{"hydrogen_bonds_given_to_the_outer_waters": 12, "hydrogen_bonds_taken_from_them": 4, "ωB97M-V_charge_on_them_e": 0.87, "B3LYP-D4_bonds_to_the_centre_Å": {"NH₃": [2.043], "H₂O": [2.002, 2.011, 2.017, 2.02, 2.043]}, "ωB97M-V_chemical_potential_less_that_with_no_outer_waters_kJ_per_mol": -81.3}], "the_first_cluster's_B3LYP-D4_atoms_Å": "Cu 0.000 0.000 0.000; N 0.822 -0.830 -1.676; H 1.699 -1.308 -1.430; H 0.158 -1.497 -2.084; H 1.009 -0.076 -2.341; O -1.493 -1.356 -0.008; O -0.807 0.923 1.634; O 1.063 -1.213 1.202; O -1.078 1.175 -1.240; O 1.443 1.388 0.035; H -2.380 -0.915 0.155; H -1.368 -1.985 0.769; H -0.151 1.392 2.221; H -1.350 0.330 2.221; H 1.808 -1.650 0.695; H 1.530 -0.704 1.934; H -1.771 1.673 -0.724; H -1.573 0.663 -1.964; H 2.362 1.027 0.198; H 1.463 1.889 -0.831; O -3.814 -0.228 0.626; H -3.726 0.740 0.477; H -4.641 -0.503 0.205; O 2.461 0.085 3.029; H 1.936 0.893 3.266; H 2.666 -0.372 3.859; O -2.350 -0.075 -3.136; H -2.129 -1.035 -3.043; H -2.011 0.188 -4.005; O 1.116 2.578 -2.307; H 1.119 3.548 -2.325; H 0.178 2.321 -2.199; O 0.823 2.191 3.329; H 0.326 2.310 4.181; H 1.143 3.070 3.071; O -2.508 -0.627 3.037; H -3.206 -0.539 2.350; H -2.888 -0.290 3.862; O -2.845 2.329 0.398; H -2.199 2.189 1.120; H -3.111 3.261 0.427; O 3.118 -2.012 -0.269; H 3.636 -2.810 -0.082; H 3.661 -1.242 0.016; O -1.585 -2.603 -2.481; H -2.076 -3.417 -2.669; H -1.705 -2.420 -1.525; O 3.846 0.423 0.709; H 3.592 0.342 1.659; H 4.616 1.011 0.677; O -0.610 2.317 5.618; H -0.097 2.540 6.412; H -1.333 2.964 5.605; O -1.104 -2.836 2.149; H -0.179 -2.526 2.167; H -1.589 -2.184 2.701"}, {"species": "[Cu(NH₃)(H₂O)₄]²⁺", "spin": "doublet", "spins_tried": ["doublet"], "ωB97M-V_⟨S²⟩": 0.752, "coordination_number": 5, "shape": "square pyramidal", "opposite_each_other": ["H₂O and H₂O", "H₂O and NH₃"], "bonds_to_the_centre": [{"donor": "NH₃", "B3LYP-D4_lengths_Å": [1.979], "ωB97M-V_bond_orders": [0.3]}, {"donor": "H₂O", "B3LYP-D4_lengths_Å": [2.011, 2.047, 2.053, 2.232], "ωB97M-V_bond_orders": [0.17, 0.17, 0.17, 0.08]}], "ωB97M-V_charges_e": {"Cu": 1.45, "NH₃": 0.19, "H₂O, on average": 0.09}, "ωB97M-V_spin_on_the_centre": 0.76, "most_positive_proton": {"on": "O", "ωB97M-V_charge_e": 0.444, "B3LYP-D4_bond_length_Å": 0.972}, "ωB97M-V_levels_eV": {"highest filled": -11.36, "lowest empty": -1.139}, "ωB97M-V_dipole_D": 4.75, "ωB97M-V_SMD_solvation_energy_kJ_per_mol": -935.1, "B3LYP-D4_zero_point_energy_kJ_per_mol": 361.2, "symmetry_number": 1, "searched": {"relaxations by the learned potential": 264, "constitutions ranked by DFT": 8, "forms that DFT began to relax": 6}, "other_forms": [{"form": "[Cu(NH₃)(H₂O)₅]²⁺", "spin": "doublet", "shape": "octahedral", "donors": {"NH₃": 1, "H₂O": 5}, "free_energy_above_it_with_no_outer_waters_kJ_per_mol": {"ωB97M-V": -3.8, "PBE0-D3(BJ)": -1.1, "r²SCAN-D4": -4.3, "LC-ωPBE-D3(BJ)": 2.0}}, {"form": "[Cu(NH₃)(H₂O)₃]²⁺", "spin": "doublet", "shape": "square planar", "donors": {"NH₃": 1, "H₂O": 3}, "free_energy_above_it_with_no_outer_waters_kJ_per_mol": {"ωB97M-V": 16.9, "PBE0-D3(BJ)": 15.3, "r²SCAN-D4": 19.3, "LC-ωPBE-D3(BJ)": 13.3}}], "B3LYP-D4_harmonic_wavenumbers_cm⁻¹": "34 58 70 73 85 106 121 147 156 182 209 219 234 271 349 368 379 457 464 474 500 524 641 662 675 704 726 1238 1574 1577 1579 1586 1590 1613 3441 3550 3557 3731 3733 3736 3757 3803 3806 3807 3832", "B3LYP-D4_atoms_Å": "Cu 0.000 0.000 0.000; N -1.218 1.128 -1.078; H -1.741 0.574 -1.763; H -1.903 1.606 -0.483; H -0.703 1.849 -1.592; O -1.441 -1.446 0.148; O 1.193 1.589 0.519; O 1.068 -1.065 1.330; O 1.185 -0.767 -1.729; H -1.888 -1.678 -0.685; H -1.146 -2.291 0.528; H 1.955 1.688 -0.078; H 0.759 2.460 0.529; H 1.948 -0.698 1.520; H 1.213 -1.999 1.101; H 2.074 -1.076 -1.490; H 1.326 -0.128 -2.446", "forms_compared_with_outer_waters": {"about": "Each is from its own search, and as DFT left it. Their free energies are by ωB97M-V and the learned potential's vibrations, and are unsure by about 10 kJ/mol. ", "forms": [{"form": "[Cu(NH₃)(H₂O)₄]²⁺", "spin": "doublet", "shape": "square pyramidal", "donors": {"NH₃": 1, "H₂O": 4}, "free_energy_kJ_per_mol": 0}, {"form": "[Cu(NH₃)(H₂O)₅]²⁺", "spin": "doublet", "shape": "octahedral", "donors": {"NH₃": 1, "H₂O": 5}, "free_energy_kJ_per_mol": 8}]}, "its_clusters_with_outer_waters": [{"hydrogen_bonds_given_to_the_outer_waters": 10, "hydrogen_bonds_taken_from_them": 1, "ωB97M-V_charge_on_them_e": 0.59, "B3LYP-D4_bonds_to_the_centre_Å": {"NH₃": [2.001], "H₂O": [2.017, 2.03, 2.032, 2.261]}, "ωB97M-V_chemical_potential_less_that_with_no_outer_waters_kJ_per_mol": -31.9}], "the_first_cluster's_B3LYP-D4_atoms_Å": "Cu 0.000 0.000 0.000; N -1.522 0.856 -0.977; H -2.246 0.176 -1.215; H -1.971 1.613 -0.448; H -1.185 1.262 -1.856; O -1.111 -1.675 0.296; O 0.876 1.798 0.344; O 1.415 -0.811 1.187; O 1.041 -0.532 -1.935; H -1.651 -1.957 -0.496; H -0.552 -2.447 0.556; H 1.825 1.840 0.059; H 0.451 2.575 -0.105; H 2.346 -0.672 0.868; H 1.307 -1.793 1.253; H 1.763 -1.202 -1.921; H 1.485 0.277 -2.284; O 0.759 -3.438 1.164; H 1.215 -4.018 0.535; H 0.637 -3.966 1.995; O 3.371 -1.963 -2.038; H 3.520 -2.916 -1.942; H 3.719 -1.543 -1.214; O -2.574 -2.247 -1.861; H -2.726 -3.186 -2.044; H -2.012 -1.916 -2.609; O -0.315 3.886 -0.920; H -1.214 3.873 -0.509; H 0.048 4.770 -0.753; O 3.918 -0.510 0.206; H 4.681 -0.585 0.799; H 3.888 0.434 -0.098; O -0.893 -1.214 -3.728; H -1.234 -0.383 -4.092; H -0.165 -0.943 -3.112; O 0.415 -4.873 3.448; H 0.869 -4.479 4.210; H -0.516 -4.922 3.719; O -2.728 3.407 0.248; H -2.786 3.615 1.195; H -3.541 3.770 -0.138; O 3.380 1.962 -0.678; H 3.088 1.921 -1.627; H 3.904 2.770 -0.577; O 2.340 1.620 -3.108; H 2.688 0.988 -3.780; H 1.484 2.003 -3.411; O -0.197 2.596 -3.351; H -0.551 3.120 -4.084; H -0.255 3.178 -2.557; O 3.528 -0.481 -4.434; H 3.022 -0.958 -5.109; H 3.512 -1.066 -3.643"}], "notes_on_the_results": {"doubts": ["[Cu(NH₃)(H₂O)₅]³⁺: In a cluster with outer waters: It has an imaginary wavenumber of 151i cm⁻¹, which was counted as real, so it may not be a minimum."]}, "run_times": ["a search by a learned potential (OrbMol-v2, with a cheap continuum), with single points and forces by B3LYP-D4 in C-PCM water in PySCF, 3 runs (20 atoms): 176 to 234 s each on 8 vCPUs (AMD EPYC).", "relaxation of the likeliest forms by B3LYP-D4 in C-PCM water, in PySCF, 3 runs (20 atoms): 482 to 535 s each on 8 vCPUs (AMD EPYC).", "a search by a learned potential (OrbMol-v2, with a cheap continuum), with single points by B3LYP-D4 in C-PCM water in PySCF, 2 runs (3 to 20 atoms): 18 to 162 s each on 8 vCPUs (AMD EPYC).", "relaxation of the likeliest forms by B3LYP-D4 in C-PCM water, in PySCF (3 atoms): 17 s on 4 vCPUs (AMD EPYC).", "vibrations by B3LYP-D4 in C-PCM water, in PySCF, 2 runs (2 to 3 atoms): 5 to 7 s each on 4 vCPUs (AMD EPYC).", "def2-TZVPD single points in PySCF, in four functionals in SMD water, and in ωB97M-V also in C-PCM and a vacuum, 13 runs (2 to 20 atoms): 5 to 628 s each on 4 vCPUs (AMD EPYC).", "vibrations by B3LYP-D4 in C-PCM water, in PySCF, 5 runs (14 to 20 atoms): 134 to 554 s each on 16 vCPUs (AMD EPYC).", "a search of outer waters by a learned potential (OrbMol-v2, with a cheap continuum), 3 runs (53 to 56 atoms): 1,021 to 1,043 s each on 32 vCPUs (AMD EPYC).", "relaxation with outer waters by B3LYP-D4 in C-PCM water, in PySCF, 3 runs (53 to 56 atoms): 1,061 to 1,553 s each on 16 vCPUs (AMD EPYC).", "vibrations with outer waters by B3LYP-D4 in C-PCM water, in PySCF, 6 runs (53 to 56 atoms): 1,437 to 2,433 s each on 32 vCPUs (AMD EPYC, Intel Xeon).", "def2-TZVPD single points in PySCF, in three functionals in SMD water, 3 runs (53 to 56 atoms): 1,324 to 1,935 s each on 16 vCPUs (AMD EPYC, Intel Xeon).", "relaxation by B3LYP-D4 in C-PCM water, in PySCF (2 atoms): 17 s on 4 vCPUs (AMD EPYC)."]}